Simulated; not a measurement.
{"film": "amorphous In–Ga–Zn oxide (In:Ga:Zn = 1:3:2)", "defect": "one added H", "method": "Plane-wave PAW DFT in VASP 6.6.1, with the potentials In_d, Ga_d_GW, Zn, O and H, at 450 eV, in a periodic amorphous cell of about 72 metal atoms, made self-consistent at the one k-point (¼, ¼, ¼). Each run begins with a rough one in PBEsol, which in a charged cell gives a BRMIX warning, as it starts from neutral atoms. Every run is a single point at a structure that r²SCAN relaxed in our DFT code, in a cell that a learned potential had quenched. A defect's structure is a minimum from a search about one site. It needn't be the lowest there, nor its charge the stable one. The cell has one defect for about 100 O, and a uniform background cancels any charge. Its O are matched to the perfect film's by the least movement, which also names any vacant site, and a distance from the defect is from the nearest of that site and its H. r²SCAN and LAK are meta-GGAs, and HSE06 is a screened hybrid. A shift is a core electron's binding energy, as XPS sees it, less its element's mean in the perfect cell. An initial-state shift has no hole, and is that of the depth of r²SCAN's 1s level, for the metals too. A shift with the hole comes from the cost in total energy of taking an electron from one atom's O 1s, In 3d, Ga 2p or Zn 2p shell and out of the cell, while the valence electrons relax, without spin, and the atoms and the other core electrons are held. That cost less the 1s level's depth is set against its mean over eight O, or two atoms of that metal, drawn at random from the perfect cell, and the difference is added to the initial-state shift. A defect's cell is aligned with the perfect one on the levels of the half of the atoms that lie furthest from the defect. The atoms described are any hydroxyl's O, the nearest metal to any H on metal and, where electrons are trapped, the nearby metal or pair of metals whose spheres gain most s electrons in r²SCAN. Beside an H, those must also match the metals that hold the electrons in our DFT code. If that leaves no O or no metal, the most changed one is added, which is that within 4 Å whose 1s level the defect moves most, up or down. In, Ga and Zn count as bonded to O within 2.65, 2.35 and 2.5 Å, and to H within 2.45, 2.2 and 2.25, and H to O within 1.3.", "film's_making": "The film is modelled by 8 cubic, periodic and stoichiometric cells of 168 atoms, with no surface and no hydrogen of their own. A learned potential cooled each from a melt, at 10 K/ps from 1,900 to 700 K, at no pressure. r²SCAN relaxed the cells to zero pressure, though a cube keeps a shear stress of about 1 GPa, and aged them: it put a vacancy (neutral, and +2) or a proton at each O, or a hydride beside each metal atom, relaxed, undid that and relaxed again, and kept any form that was over 0.04 eV lower with no O–O or metal–metal bond. A wider search can still find lower ones. A sputtered or ALD film isn't made so, and its structure may differ.", "known_errors": "An initial-state shift can have the wrong sign beside a defect: in our first 450 or so defects, r²SCAN's hole added 0.4 to 1.0 eV at a hydroxyl, and took 0.3 to 1.0 eV from a metal with trapped electrons, 0.2 ± 0.1 from a hydride's metal and 0.1 ± 0.2 from an O beside a vacancy. Beside a charged defect that was alone, with no free carriers, the shifts would be roughly 0.2 eV higher for each positive charge and lower for each negative one, which can be 100% of them, and that isn't added. The few drawn atoms leave the zero of the shifts with a hole unsure by about 0.04 eV, or 8% of a shift of 0.5 eV. In five defects' cells, a cutoff of 600 eV or four k-points moved r²SCAN's shifts by at most 0.01 eV, or 2% of their mean size. Between gases, such shifts were within about 5% of those of PySCF with all electrons, though each metal had only two or three gases. No larger cell was tried, and no second code has repeated a film.", "lab_check": "Against hydroxyls' measured O 1s shifts in eight crystalline hydroxides and oxyhydroxides, r²SCAN's were 14% (0.16 eV) off on average, mostly too small, which passes our bar of 25%. LAK's and HSE06's were 12% off. In amorphous InGaZnO₄, ZnGa₂O₄ and ZnAl₂O₄, seven separations of O 1s from a metal's line, less the same in that metal's own oxide, were 92% (0.23 eV) off in r²SCAN, which misses that bar, though the sources themselves scatter by 0.1 to 0.3 eV. The shifts of metal–metal bonds in GaSe and InSe had the right sign and were 33% too small, but are too few for a test. No shift at a vacancy or a hydride was checked.", "series": "XPS shifts: added H atoms in amorphous In–Ga–Zn oxide (In:Ga:Zn = 1:3:2)", "cell": {"name": "cell 6, site 142", "atoms_with_no_defect": "In12 Ga36 Zn24 O96", "side_Å": 12.77, "film's_density_g/cm³": 5.48}, "charge": "−1", "hydrogen_is": "H on metal", "atoms_within_4_Å_of_the_defect_or_described_below,_by_their_numbers_in_this_cell,_xyz_in_Å": "H 168: 0.00 0.00 0.00; Zn 64: 0.70 1.51 -0.25; Zn 49: 0.16 -1.07 1.34; O 142: 2.05 -1.13 0.55; O 167: -1.12 2.32 -0.20; Ga 32: 2.14 -0.79 -1.24; O 141: -1.75 -0.72 1.86; O 137: 1.65 0.90 -1.88; O 90: -2.69 -0.47 -1.12; Ga 40: -2.61 1.26 -0.63; O 154: 0.57 0.26 3.02; O 124: 1.43 2.65 1.17; O 119: -1.15 -2.99 -0.58; O 105: 1.32 -2.13 -2.14; Zn 68: -3.19 -1.51 0.45; O 148: -1.60 1.36 -2.90; Ga 12: -1.33 0.38 3.30; O 121: 0.25 -2.93 2.13; Zn 58: -1.81 2.79 1.55; Ga 26: 1.74 1.74 2.73; Ga 13: 0.28 -3.49 -1.62; O 128: -3.39 1.68 1.04; In 2: -2.22 -0.67 -3.23; In 0: 0.43 1.31 -3.75", "about_this_form": ["This form came from a search for H on metal, which usually isn't the lowest at this charge: in r²SCAN a hydroxyl beside a metal–metal bond is often lower."], "atoms": [{"line": "O 1s of atom 142", "is": "the most changed O within 4 Å", "neighbours_(and_how_many_O_each_metal_has)": "Ga at 1.78 Å (4 O), Ga at 1.83 Å (4 O), Zn at 2.05 Å (4 O)", "from_the_defect_Å": 2.4, "in_the_perfect_film": "Ga at 1.83 Å (4 O), Ga at 1.84 Å (4 O), Zn at 1.95 Å (4 O)", "moved_from_there_Å": 0.19, "initial-state_shift_in_r²SCAN_eV": 0.21, "of_which_the_change_from_the_perfect_film_eV": -0.64, "shift_with_the_hole_eV": {"r²SCAN": 0.31, "LAK": 0.32, "HSE06": 0.31}}, {"line": "Zn 2p of atom 64", "is": "the nearest metal to an H on metal", "neighbours": "O at 1.97, 1.98 and 1.99 Å; H at 1.68 Å; nearest metal Ga at 2.89 Å", "from_the_defect_Å": 1.68, "in_the_perfect_film": "O at 1.90, 1.97, 2.13, 2.16 and 2.38 Å; nearest metal Zn at 2.71 Å", "moved_from_there_Å": 0.9, "initial-state_shift_in_r²SCAN_eV": 0.33, "of_which_the_change_from_the_perfect_film_eV": 0.26, "shift_with_the_hole_eV": {"r²SCAN": 0.04, "LAK": 0.02, "HSE06": 0.0}}], "other_atoms_within_4_Å": {"columns": "the atom (and its neighbours), its distance from the defect in Å, its initial-state shift in r²SCAN, and the change in that from the perfect film, in eV", "rows": ["Zn 49 (4 O and 1 H, was 4 O) 1.72 -0.06 -0.31", "O 167 (GaZn3) 2.58 0.16 0.15", "Ga 32 (4 O) 2.60 -0.19 -0.13", "O 141 (GaZn3) 2.65 -0.64 -0.29", "O 137 (InGa2Zn, was InGaZn) 2.65 0.10 0.00", "O 90 (InGaZn) 2.95 -0.46 0.06", "Ga 40 (4 O, was 5 O) 2.97 -0.23 0.07", "O 154 (Ga2Zn2) 3.09 0.57 -0.06", "O 124 (Ga2Zn) 3.24 0.09 0.14", "O 119 (Ga2Zn) 3.26 -0.01 -0.03", "O 105 (Ga2Zn) 3.29 0.01 -0.12", "Zn 68 (5 O) 3.56 -0.31 0.01", "O 148 (In2Ga, was In2Ga2) 3.58 -0.20 0.03", "Ga 12 (4 O) 3.58 0.06 -0.05", "O 121 (Ga2Zn) 3.64 -0.41 -0.16", "Zn 58 (4 O) 3.67 0.05 0.09", "Ga 26 (4 O) 3.68 0.04 0.04", "Ga 13 (4 O) 3.86 0.18 -0.03", "O 128 (Ga2Zn) 3.92 -0.43 0.10", "In 2 (6 O) 3.98 -0.15 0.08", "In 0 (6 O) 3.99 0.28 0.05"]}, "initial-state_shifts_in_r²SCAN_of_the_cell's_96_O": {"mean_change_from_the_perfect_film_of_the_12_within_4_Å_eV": -0.07, "greatest_eV": {"here": 0.74, "at_the_same_sites_in_the_perfect_film": 0.85}, "number_over_+0.8_eV": {"here": 0, "at_the_same_sites_in_the_perfect_film": 1}}, "rough_addition_to_the_shifts_beside_the_defect_if_it_were_alone,_with_no_background_or_free_carriers,_as_a_point_charge_in_the_film's_calculated_static_permittivity_eV": -0.23, "mean_seconds_for_one_hole_on_16_vCPUs,_with_the_last_two_starting_from_r²SCAN's_orbitals": {"the start in PBEsol": 334, "r²SCAN": 512, "LAK": 596, "HSE06": 3674}, "run_times": ["r²SCAN ground state, with core levels and field gradients, in VASP, 2 runs (168 to 169 atoms): 522 to 1,169 s each on 16 vCPUs (AMD EPYC, Intel Xeon).", "single points with a core hole in r²SCAN, then LAK, then HSE06, in VASP, 2 runs (169 atoms): 3,777 to 6,462 s each on 16 vCPUs (AMD EPYC).", "LAK ground state, with core levels and field gradients, in VASP (169 atoms): 1,056 s on 16 vCPUs (AMD EPYC).", "HSE06 ground state, with core levels and field gradients, in VASP (169 atoms): 4,359 s on 16 vCPUs (AMD EPYC)."]}